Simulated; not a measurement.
{"formula": "LiCuIn2Se4", "space_group": "I-4", "property": "Bader charges", "method": {"name": "r²SCAN+rVV10, with Bader's analysis of the density", "program": "our DFT code", "known_error": "In our tests on over 100 crystals, our DFT code's and VASP's mean charges of an element differed by 0.01 e in the median, and by about 0.3 e at most, in perchlorates, where our DFT code's match a calculation with all the electrons."}, "notes": ["A Bader charge is not an oxidation state: in a salt it's usually smaller, and in an alloy it also counts how the atoms share the space.", "Our own script averages the atoms' charges, and gives any maximum of the density on a bond between two like atoms of a non-metal or metalloid to those atoms.", "The remaining notes are on the crystal's structure and ground state.", "r²SCAN+rVV10 puts Cu's and Ag's filled d levels too high, so such a compound's gap is typically 0.6 to 1.1 eV too narrow, and can close."], "structure": {"cell": {"a": 5.832, "c": 11.72}, "sites": [["Li", "2a", 0, 0, 0], ["Cu", "2c", 0, 0.5, 0.25], ["In", "2b", 0, 0, 0.5], ["In", "2d", 0, 0.5, 0.75], ["Se", "8g", 0.2291, 0.257, 0.1281]], "relaxed_in": "r²SCAN+rVV10", "starting_structure": "a calculated one from the Materials Project"}, "values": {"mean_charges_e": {"Li": 0.88, "Cu": 0.42, "In": 1.13, "Se": -0.89}, "mean_basin_volumes_Å3": {"Li": 3.7, "Cu": 15.6, "In": 21.1, "Se": 34.5}}, "ground_state": {"method": "r²SCAN+rVV10", "program": "our DFT code", "energy_above_hull_meV_per_atom": 5, "magnetic_order": "none"}, "run_times": {"this_property": ["Our DFT code, r²SCAN+rVV10 single point with Bader charges (8 atoms, 200 k-points): 39 s on 4 vCPUs (Intel Xeon)."]}}